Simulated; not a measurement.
{"formula": "YbAu2Si2", "space_group": "I4/mmm", "property": "orbital make-up of the electronic states", "method": {"name": "r²SCAN, with Löwdin's projections of the states", "program": "our DFT code", "known_error": "In our tests on 61 crystals, our DFT code and VASP agreed within 0.05 eV on a centre and 1 point on a share nine times in ten, but another choice of orbitals often changes a share by 10 to 60% of itself, and typically moves a centre by 0.1 eV, or by 0.3 for an early metal's d and 0.7 for a metal's p."}, "notes": ["Our DFT code projects the states on free atoms' orbitals, made orthogonal by Löwdin's method, and our own script averages over energy, so counts and shares are approximate.", "A shell's centre is the mean energy of the middle 80% of its filled states, over all its element's atoms, and its marks are the means around their 10% and 90% points. Its count includes its share of the bonds, so a formally empty shell has one too.", "Energies are from the Fermi level, and states are counted down to −12 eV, or −17 for Yb 5d and Si 3p. A shell may have gaps between its marks, so its centre is a mean and needn't be a level. Weight in a distant band can pull a mark far out, and the centre too.", "Densities of states are of both spins, and are converged to about 5%, except beside narrow peaks and in dips. Those at the Fermi level are averaged over about 0.1 eV, so beside a steep edge they take in its tail.", "The rest of the states lies in shells that aren't named, such as most elements' outer s, or in no orbital, as between the atoms. Most metals' empty p shells aren't projected on, so their neighbours' counts and shares take in part of that weight.", "The d shell of Yb is wide enough to take in part of the neighbours' states, so its weight in the filled states and at the Fermi level can be too high.", "These states are calculated without spin–orbit coupling, which would split Au 5d and Yb 4f.", "The remaining notes are on the crystal's structure and ground state.", "r²SCAN binds trivalent Yb too weakly, by about 0.6 eV for each Yb atom beyond its usual error, and divalent YbCl₂ by 0.4, in our tests against measurement. It also puts Yb's filled 4f levels too high, which narrows the gap of a compound of divalent Yb or closes it."], "caution": "The crystal's structure or ground state is in some doubt; see the notes after the results.", "values": {"filled_shells": {"Yb 5d": {"electrons_per_atom": 2.0, "centre_eV": -4.24, "lower_mark_eV": -10.2, "upper_mark_eV": -0.6}, "Yb 4f": {"electrons_per_atom": 13.7, "centre_eV": -0.36, "lower_mark_eV": -0.5, "upper_mark_eV": -0.3}, "Au 5d": {"electrons_per_atom": 9.6, "centre_eV": -5.68, "lower_mark_eV": -7.3, "upper_mark_eV": -3.6}, "Si 3p": {"electrons_per_atom": 3.1, "centre_eV": -4.11, "lower_mark_eV": -7.8, "upper_mark_eV": -0.9}}, "states_at_the_fermi_level_per_eV_per_atom": 0.41, "mean_states_per_eV_per_atom_in_ranges_from_the_fermi_level": {"−1.5 to 0 eV": 2.18, "−0.3 to 0 eV": 1.93, "0 to 0.3 eV": 0.33, "0 to 1.5 eV": 0.24}, "shares_at_the_fermi_level_percent": {"Yb 4f": 42, "Si 3p": 23, "Yb 5d": 16, "Au 5d": 8, "the rest": 11}, "states_at_the_fermi_level_per_eV_per_atom_of_its_element": {"Yb 5d": 0.32, "Yb 4f": 0.87, "Au 5d": 0.086, "Si 3p": 0.23}}, "structure": {"cell": {"a": 4.281, "c": 10.079}, "sites": [["Yb", "2a", 0, 0, 0], ["Au", "4d", 0, 0.5, 0.25], ["Si", "4e", 0, 0, 0.3868]], "relaxed_in": "r²SCAN", "starting_structure": "a calculated one from the Materials Project"}, "ground_state": {"method": "r²SCAN", "program": "our DFT code", "energy_above_hull_meV_per_atom": 0, "magnetic_order": "none"}, "notes_on_the_results": {"notes": ["Within 1.5 eV of the Fermi level the density of states, per eV and atom and averaged over about 0.1 eV, is highest (11.69) at −0.35 eV. It stays above half of that from −0.47 to −0.23 eV. Within 1.5 eV of the Fermi level it is lowest (0.18) at +1.30 eV.", "The remaining notes are on the crystal's structure and ground state.", "Spin–orbit coupling takes the ground state's density of states at the Fermi level from 0.41 to 0.60 per eV per atom. So large a change may come from a sharp peak, and is then unreliable."]}, "run_times": {"this_property": ["Our DFT code, r²SCAN single point with density of states (5 atoms, 9×9×9 k-mesh, 17×17×17 k-mesh for the density of states): 34 s on 4 vCPUs (AMD EPYC)."]}}